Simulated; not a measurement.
{"formula": "NaCoO2", "space_group": "P6_3/mmc", "property": "spin–orbit splittings at the band edges", "method": {"name": "r²SCAN with spin–orbit coupling", "program": "dft", "known_error": "In our tests on 11 semiconductors with no atom heavier than tellurium, r²SCAN's split-off energies were typically 5% under the measured ones (in Carrier and Wei, arXiv:cond-mat/0403409), while its gaps are usually too narrow, and its spin splittings have had only one test against measurement (Sakano et al., arXiv:1205.3005)."}, "notes": ["The bands, and so the gap, were made self-consistent with spin–orbit coupling, with no atom moved.", "The crystal has an inversion, which with time reversal keeps every level twofold, so no band's spins are split.", "Coordinates of k are in the reciprocal axes of the conventional cell.", "The remaining notes are on the crystal's structure and ground state.", "A real form can lie above another if it is made at high pressure or temperature. DFT can also misrank two forms, as r²SCAN puts rutile above anatase, and hcp Co above bcc.", "In a compound of low-spin Fe, Co or Ni without moments, the gap in r²SCAN+U can be too wide as well as too narrow."], "values": {"r²SCAN_gap_without_the_coupling_eV": 1.73, "r²SCAN_gap_with_the_coupling_eV": 1.73, "valence_top_at": "near k = (0.17, 0, 0)", "conduction_bottom_at": "near k = (0.26, 0, 0)", "valence_spin_splitting_meV": 0, "valence_spin_splitting_coefficient_α_eV_Å": 0, "conduction_spin_splitting_meV": 0, "conduction_spin_splitting_coefficient_α_eV_Å": 0}, "structure": {"cell": {"a": 2.874, "c": 10.458}, "sites": [["Na", "2c", "1/3", "2/3", 0.25], ["Co", "2a", 0, 0, 0], ["O", "4f", "1/3", "2/3", 0.5951]], "relaxed_in": "r²SCAN+U (U = 2.3 eV on Co)", "starting_structure": "a calculated one from the Materials Project"}, "ground_state": {"method": "r²SCAN+U", "program": "dft", "energy_above_hull_meV_per_atom": 13, "magnetic_order": "none"}, "notes_on_the_results": {"notes": ["Without the coupling, neither edge is a threefold level that lies clear of the other bands, so no split-off energy is given.", "The remaining notes are on the crystal's structure and ground state.", "The crystal lies 13 meV per atom above another structure of this formula, one from the Materials Project in space group R-3m."]}, "run_times": {"this_property": ["r²SCAN single point, 2 runs (8 atoms): 5 s (192 k-points) and 8 s (676 k-points) on 4 vCPUs (AMD EPYC).", "r²SCAN single point with band energies, 2 runs (8 atoms, 192 k-points): 7 s (bands at 80 k-points) and 7 s (bands at 39 k-points) on 4 vCPUs (AMD EPYC).", "r²SCAN+SOC single point with band energies (8 atoms, 192 k-points, with a search for the band edges over many further k-points): 6 s on 16 vCPUs (AMD EPYC).", "Together these used 3.4 vCPU-minutes."]}}